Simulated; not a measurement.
{"fragment": "AlH3", "formula": "AlH3", "face": "Mo(110)", "about": "Part of a network of reactions for the thermal atomic layer deposition of Mo on itself. The slab was cut from the crystal at rev-vdW-DF2's lattice (a = 3.149 Å), and is 6.7 Å thick, with its lowest 50% of atoms held. In rev-vdW-DF2's tests of this slab with Cl, CO and an adatom, a finer k-mesh than the energies' moved an energy of adsorption by up to 0.03 eV (1.5%), a wider cell (where the site was the same) by 0.02 eV (0.8%), and more held layers by 0.02 eV (0.9%), where the percentages are of those energies' mean size. ", "method": "Plane-wave PAW DFT. rev-vdW-DF2 made the structures and vibrations, from starts that learned potentials proposed, and r²SCAN+rVV10, optB88-vdW and RPBE are single points on those structures. optB88-vdW is close kin to rev-vdW-DF2, so their agreement shows little, and RPBE has no dispersion, so it binds large fragments too weakly. A star marks what is adsorbed. Each fragment is alone in its cell on a clean face, where a film that grows is crowded and rough. Energies are electronic, with no zero-point energy unless they say so. The slab is Mo64, with its lowest 32 atoms held, in a cell of 1.12 nm² by 22.5 Å, with a dipole correction. Its k-mesh is 2×2 shifted for structures and 3×3 for energies, which are extrapolated from a Gaussian smearing of 0.2 eV. Each energy had a search for lower electronic states. rev-vdW-DF2's also tested for a magnet, and the other methods have spin only where it found one. Free molecules and solids were relaxed in rev-vdW-DF2 too, in cells and meshes of their own, and each method has one cutoff for them and the slab. Atoms count as bonded within 1.22 times the sum of their covalent radii plus 0.1 Å, and hollows of different stacking aren't told apart. Wavenumbers are with the slab held still, so by the reduced mass the stretch of a bond to one of its atoms is too low, by up to about half where that atom is much the lighter.", "search": "The learned potential PET-MAD relaxed 32 starts, which were made by docking it at random sites. It then tried 16 changes to the lowest. Another learned potential relaxed 96 more starts. DFT relaxed 4 of the proposed structures.", "known_errors": ["Against 9 binding energies of H, O and small molecules on Ru, Rh and Ir, derived from measurements, the mean absolute error was 0.33 eV (29% of the mean size) in rev-vdW-DF2, 0.49 (43%) in r²SCAN+rVV10, 0.33 (29%) in optB88-vdW and 0.29 (25%) in RPBE. In rev-vdW-DF2, all of them were too strong. RPBE's error is mostly that of NH₃ and two alkanes, which it binds too weakly or not at all. In rev-vdW-DF2, 7 differences between them of over 0.2 eV (0.61 on average) were 25% off, and 100% had the right sign. So rev-vdW-DF2 missed our pass mark (0.2 eV and 25%, with differences under 50% off and 85% right in sign). Trends between faces are barely tested. No measured case had a halogen, a precursor or a large ligand, or was on Mo or a compound.", "In all 26 whole reactions that were checked against tabulated enthalpies (of metal halides, carbonyls and RuO₄), all four methods put the way from the gaseous precursor to the film too far uphill, by a mean 1.6 to 1.9 eV a molecule (47% to 57% of the mean size). Their spread doesn't show this error, and how it's shared among the steps is unknown.", "A random 75 early fragments were searched again, about three times as hard and from another seed. In rev-vdW-DF2 that found a state over 0.1 eV lower (3% of a mean formation energy) in 6 of them, by at most 0.8 eV. The larger ones among them had had about 50 to 65 starts on PET-MAD, where later ones have 112."], "first_starts_that_became_something_else_on_PET-MAD": {"Al* + 3 H*": 19, "AlH* + 2 H*": 10, "AlH2* + H*": 1}, "adsorption_energy_eV": {"reaction": "AlH3(g) → AlH3*", "rev-vdW-DF2": -3.19, "r²SCAN+rVV10": -3.54, "optB88-vdW": -3.09, "RPBE": -2.72, "range": "0.82 eV, 26% of their mean size (0.45 eV without RPBE)", "signs": "agree"}, "formation_energy_eV": {"reaction": "Al(solid) + 1.5 H2(g) → AlH3*", "rev-vdW-DF2": -1.81, "r²SCAN+rVV10": -1.99, "optB88-vdW": -1.88, "RPBE": -1.42, "range": "0.57 eV, 32% of their mean size (0.18 eV without RPBE)", "signs": "agree"}, "desorption": {"about": "Whole, by detailed balance with an ideal gas, assuming that every collision sticks with no barrier, on 15 sites a nm². It may react sooner. The adsorbate's atoms vibrate harmonically on a rigid slab, with imaginary modes and those under 50 cm⁻¹ raised to that, which understates the entropy of what is loosely bound.", "°C": [200, 300, 400], "rev-vdW-DF2_zero_point_change_on_adsorbing_eV": 0.07, "free_energy_of_adsorption_at_10_Pa_eV": {"rev-vdW-DF2": [-1.99, -1.76, -1.52], "r²SCAN+rVV10": [-2.34, -2.1, -1.86], "optB88-vdW": [-1.89, -1.65, -1.42], "RPBE": [-1.52, -1.28, -1.05]}, "log10_rate_constant_per_s": {"rev-vdW-DF2": [-17.1, -11.3, -7.3], "r²SCAN+rVV10": [-20.7, -14.3, -9.9], "optB88-vdW": [-16.0, -10.4, -6.5], "RPBE": [-12.0, -7.2, -3.7], "range": [8.7, 7.1, 6.2], "range_without_RPBE": [4.7, 3.9, 3.4]}}, "in_rev-vdW-DF2": {"bonded": "Al to 3 Mo; H to 1 Mo (×2)", "bonds_to_the_slab_Å": {"Al1–Mo(s)": [2.68, 2.69, 2.8], "H2–Mo(s)": [1.83], "H3–Mo(s)": [1.82]}, "own_bonds_Å": {"Al1–H2": 1.8, "Al1–H3": 1.85, "Al1–H4": 1.59}, "bader_charge_e": -0.21, "bader_charges_e": {"Al1": 1.67, "H2": -0.61, "H3": -0.58, "H4": -0.69}, "work_function_eV": {"clean": 4.84, "with_it": 4.99}, "d_band_centre_of_the_bonded_atoms_when_clean_eV": -0.21, "largest_move_of_a_slab_atom_Å": 0.08, "wavenumbers_cm-1": "122 155 283 285 410 448 490 880 1078 1460 1482 1882", "poses_and_their_eV_above_it_on_the_structures_mesh": [["Al to 3 Mo; H to 1 Mo (×2)", 0.0], ["Al to 3 Mo; H to 1 Mo (×3)", 0.19]], "structure_Å": "Al1 0.00 0.00 2.15; H2 1.32 1.18 1.87; H3 -1.45 1.11 1.87; H4 0.02 -0.38 3.69; Mo(s) -0.46 -1.72 -0.01; Mo(s) -1.42 0.90 0.06; Mo(s) 1.41 0.90 0.06"}, "doubts": ["Some of these results are doubtful; see the notes after them."], "notes_on_the_results": {"doubts": ["In DFT 2 of its 4 starts didn't stay whole, and the lowest of those became AlH* + 2 H*, so this minimum may be a high and short-lived one, whose energy is no guide to how strongly the face binds it."]}, "run_times": ["a search for a fragment's poses with the learned potential PET-MAD (68 atoms): 128 s on 16 vCPUs (AMD EPYC).", "relaxations with a learned potential, and not DFT (68 atoms): 11 s on one shared H100.", "rev-vdW-DF2 relaxation of a slab, 5 runs (64 to 68 atoms): 29 to 116 s each on 16 vCPUs (AMD EPYC, Intel Xeon).", "rev-vdW-DF2 single point on a slab, with a search for lower electronic states, 3 runs (64 to 68 atoms): 19 to 242 s each on 16 vCPUs (AMD EPYC).", "r²SCAN+rVV10 single point on a slab, with a search for lower electronic states, 2 runs (64 to 68 atoms): 123 to 383 s each on 16 vCPUs (AMD EPYC, Intel Xeon).", "optB88-vdW single point on a slab, with a search for lower electronic states, 2 runs (64 to 68 atoms): 37 to 45 s each on 16 vCPUs (AMD EPYC).", "RPBE single point on a slab, with a search for lower electronic states, 2 runs (64 to 68 atoms): 29 to 32 s each on 16 vCPUs (AMD EPYC).", "rev-vdW-DF2 force constants of an adsorbate by finite differences in the DFT code (68 atoms): 413 s on 16 vCPUs (Intel Xeon)."]}